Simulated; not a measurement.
{"formula": "CsV(SO4)2", "space_group": "P-3", "property": "magnetocrystalline anisotropy and orbital moments", "method": {"name": "r²SCAN with spin–orbit coupling, in the projected form, by second variation", "program": "dft", "known_error": "Our tests hardly cover such a crystal, and so don't give its error. r²SCAN has no unique form for spins that can tilt. On 60 random magnets with small cells, in the DFT code but with older PAW data and coarser k-meshes, the spin–orbit part in its multicollinear form, which we trust less, differed from the projected form's by a median of 21%, and had the other sign for 6. In the projected form, second variation came within 10% of self-consistent runs for 56 of the 58 of those that had both."}, "notes": ["These values belong to the calculated collinear order, which may well not be the real one, and another order would have others.", "The anisotropy is for 0 K, and includes the dipolar energy. We haven't tested the orbital moments against measurements.", "The remaining notes are on the crystal's structure and ground state.", "In our tests on oxides, the gap in r²SCAN with a U missed measured ones by 0.5 eV on average, and was about as often too wide as too narrow.", "r²SCAN+U can choose the wrong magnetic order, or give one to a crystal that really has none."], "caution": "Some of these results are doubtful; see the notes after them.", "structure": {"cell": {"a": 4.898, "c": 8.845}, "sites": [["Cs", "1a", 0, 0, 0], ["V", "1b", 0, 0, 0.5], ["S", "2d", "1/3", "2/3", 0.3102], ["O", "2d", "1/3", "2/3", 0.1459], ["O", "6g", 0.0713, 0.3614, 0.3666]], "relaxed_in": "r²SCAN+U (U = 1 eV on V)", "starting_structure": "a calculated one from the Materials Project"}, "values": {"anisotropy_constant_MJ_per_m3": -0.097, "anisotropy_energy_meV_per_magnetic_atom": -0.11, "easy_plane_at_right_angles_to": "c", "direction_is_clear_of_the_known_error": null, "spin_magnetisation_T": 0.13, "orbital_moments_μB": {"spins along c": {"V": -0.027}, "spins along a": {"V": -0.035}}}, "ground_state": {"method": "r²SCAN+U", "program": "dft", "energy_above_hull_meV_per_atom": 0, "magnetic_order": "ferromagnetic", "kind_of_order_is_decided_in_this_method": false}, "notes_on_the_results": {"notes": ["These values may be far off, even in sign, since it is an insulator whose V has 2 of one spin's d orbitals, and none of the other's, over 80% full.", "Spin–orbit coupling is added to the collinear state by second variation. In r²SCAN the spin moments within atomic spheres are V 1.57 μB. This calculation leaves out the U, so its moments and gap differ from the ground state's. Without spin–orbit coupling, and on a rough k-mesh, the gap is about 1.0 eV.", "The spins come out lying in the plane at right angles to c. Along c they cost 0.111 meV per magnetic atom more, so K = −0.097 MJ/m³. In our tests on insulators semilocal functionals have missed by as much as this K, so which direction is easiest is in some doubt.", "In meV per magnetic atom, the energy along a less that along c is made of −0.103 from spin–orbit coupling in second variation and −0.008 from the dipolar fields between the atoms (without a sample's shape). Half the change in each element's spin–orbit energy is Cs +0.000, V −0.100, S +0.001, O −0.004. That splits what two elements cause together equally between them, and would add up to the first part if second order were exact.", "Orbital moments are means over a site's atoms, projected on orthogonalised (Löwdin) atomic orbitals, in second variation, and positive where parallel to the atom's spin.", "The anisotropy field 2|K|/M would be 1.93 T, but no field, magnetic hardness or energy product is given as a value where μ₀M is under 0.2 T.", "The dipolar part is summed over the spin density of the run without spin–orbit coupling. It leaves out each atom's field on itself, taking an atom to be all the points that lie nearest to it. With touching spheres as the atoms, it would be −0.012 meV per magnetic atom, in place of −0.008.", "In its projected form, r²SCAN sees the spin density only along the direction that is being tested, so a tilt of the spins away from that direction has no exchange field.", "The finest k-mesh has 600 points, with a smearing of 0.05 eV. The directions are compared by their free energies at that smearing. The PAW data and the cutoff, of 594 eV, are the defaults of the DFT code.", "The remaining notes are on the crystal's structure and ground state.", "The magnetic order is undecided, since the lowest states are too close to rank with confidence."]}, "run_times": {"this_property": ["r²SCAN single point (12 atoms, 75 k-points, spin-polarised): 11 s on 4 vCPUs (Intel Xeon).", "NumPy and SciPy, dipolar sum over the spin density: 9 s on 4 vCPUs (Intel Xeon).", "r²SCAN single point with force-theorem magnetic anisotropy, continued from the converged state (12 atoms, 75 k-points, 600-point k-mesh for the non-self-consistent bands, spin-polarised): 80 s on 4 vCPUs (Intel Xeon).", "Together these used 6.7 vCPU-minutes."]}}